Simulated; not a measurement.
{"formula": "Co5Cu", "space_group": "Amm2", "property": "magnetocrystalline anisotropy and orbital moments", "method": {"name": "r²SCAN with spin–orbit coupling, in the projected form, by second variation, summed by tetrahedra", "program": "dft", "known_error": "On 20 ferromagnetic metals in our tests, given their measured structures and orders, it had the measured easy direction for 16 and the anisotropy constant within a factor of two for 10, but another order can reverse its sign. r²SCAN has no unique form for spins that can tilt. On 60 random magnets with small cells, in the DFT code but with smearing, older PAW data and coarser k-meshes, the spin–orbit part in its multicollinear form, which we trust less, differed from the projected form's by a median of 21%, and had the other sign for 6. In the projected form, second variation came within 10% of self-consistent runs for 56 of the 58 of those that had both."}, "notes": ["The anisotropy is for 0 K, and includes the dipolar energy. We haven't tested the orbital moments against measurements.", "An element's sites are numbered as they come in the structure.", "The remaining notes are on the crystal's structure and ground state.", "r²SCAN puts the magnetic metals Cr, Fe and Co too low in energy beside many of their compounds, so one that has been made can seem unstable, most of all where that element is among its competing phases.", "r²SCAN can give a metal moments that are too large, or that the real one lacks, and can choose the wrong order."], "caution": "Some of these results are doubtful; see the notes after them.", "values": {"anisotropy_constant_MJ_per_m3": 0.028, "anisotropy_energy_meV_per_magnetic_atom": 0.0023, "easy_axis": "c", "hard_axis": "a", "direction_is_clear_of_the_k_point_error": false, "spin_magnetisation_T": 1.62, "orbital_moments_μB": {"spins along c": {"Co1": 0.076, "Co2": 0.088, "Co3": 0.087, "Co4": 0.083, "Co5": 0.083, "Cu": 0.004}, "spins along b": {"Co1": 0.082, "Co2": 0.08, "Co3": 0.092, "Co4": 0.081, "Co5": 0.089, "Cu": 0.004}}}, "structure": {"cell": {"a": 4.035, "b": 2.476, "c": 12.971}, "sites": [["Co", "2a", 0, 0, 0], ["Co", "2a", 0, 0, 0.3302], ["Co", "2a", 0, 0, 0.6657], ["Co", "2b", 0.5, 0, 0.1089], ["Co", "2b", 0.5, 0, 0.7718], ["Cu", "2b", 0.5, 0, 0.441]], "relaxed_in": "r²SCAN", "starting_structure": "a calculated one from the Alexandria database"}, "ground_state": {"method": "r²SCAN", "program": "dft", "energy_above_hull_meV_per_atom": 76, "magnetic_order": "ferromagnetic"}, "notes_on_the_results": {"notes": ["Spin–orbit coupling is added to the collinear state by second variation. In r²SCAN the spin moments within atomic spheres are Co1 1.94, Co2 1.94, Co3 1.93, Co4 1.91, Co5 1.91, Cu 0.07 μB.", "The easiest direction comes out as c. Spins along b cost 0.0023 meV per magnetic atom more, and along a, the hardest, 0.0250. The barrier between the first two is K = 0.028 MJ/m³, to within about 0.071 from the k-points and how they are summed. K is too near its error, so which direction is easier isn't settled.", "In meV per magnetic atom, the energy along b less that along c is made of +0.0072 from spin–orbit coupling in second variation with smearing, +0.0024 from removing the smearing and −0.0073 from the dipolar fields between the atoms (without a sample's shape). Half the change in each element's spin–orbit energy is Co −0.0047, Cu +0.0127. That splits what two elements cause together equally between them, and would add up to the first part if second order were exact.", "Orbital moments are means over a site's atoms, projected on orthogonalised (Löwdin) atomic orbitals, in second variation, and positive where parallel to the atom's spin.", "The anisotropy field 2|K|/M would be 0.044 T and the hardness 0.12, but no field, magnetic hardness or energy product is given as a value, since K's sign isn't settled.", "The dipolar part is summed over the spin density of the run without spin–orbit coupling. It leaves out each atom's field on itself, taking an atom to be all the points that lie nearest to it. With touching spheres as the atoms, it would be −0.0072 meV per magnetic atom, in place of −0.0073.", "In its projected form, r²SCAN sees the spin density only along the direction that is being tested, so a tilt of the spins away from that direction has no exchange field.", "The finest k-mesh has 18,225 points. The directions' energies are summed on it by tetrahedra, which have no smearing but converge more slowly with the k-mesh. The density, the spin and orbital moments and the elements' shares have a Gaussian smearing of 0.1 eV. The PAW data and the cutoff, of 561 eV, are the defaults of the DFT code."]}, "run_times": {"this_property": ["r²SCAN single point (6 atoms, 675 k-points, spin-polarised): 52 s on 4 vCPUs (Intel Xeon).", "NumPy and SciPy, dipolar sum over the spin density: 4 s on 4 vCPUs (Intel Xeon).", "r²SCAN single point with force-theorem magnetic anisotropy, continued from the converged state, 2 runs (6 atoms, 675 k-points, spin-polarised): 8.1 min (5,400-point k-mesh for the non-self-consistent bands) and 19 min (18,225-point k-mesh for the non-self-consistent bands) on 4 vCPUs (Intel Xeon).", "Together these used 1.8 vCPU-hours."]}}